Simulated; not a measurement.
{"formula": "Pt2Ag2Au3", "space_group": "C2/m", "property": "Bader charges", "method": {"name": "r²SCAN, with Bader's analysis of the density", "program": "our DFT code", "known_error": "In our tests on over 100 crystals, our DFT code's and VASP's mean charges of an element differed by 0.01 e in the median, and by about 0.3 e at most, in perchlorates, where our DFT code's match a calculation with all the electrons."}, "notes": ["Sites are numbered by element in the order of the structure's list, and are given only where an element's atoms differ by 0.05 e or more.", "A Bader charge is not an oxidation state: in a salt it's usually smaller, and in an alloy it also counts how the atoms share the space.", "Our own script averages the atoms' charges, and gives any maximum of the density on a bond between two like atoms of a non-metal or metalloid to those atoms.", "Electrons between the atoms, as in an electride, count as an atom's unless the density has a maximum there.", "The values leave out spin–orbit coupling."], "structure": {"cell": {"a": 9.634, "b": 2.84, "c": 8.607, "beta": 95.96}, "sites": [["Pt", "4i", 0.287, 0, 0.1349], ["Ag", "4i", 0.423, 0, 0.7132], ["Au", "2a", 0, 0, 0], ["Au", "4i", 0.1421, 0, 0.5822]], "relaxed_in": "r²SCAN", "starting_structure": "a calculated one from the Alexandria database"}, "values": {"mean_charges_e": {"Pt": -0.15, "Ag": 0.28, "Au": -0.09}, "charges_of_unlike_sites_e": {"Au1": -0.03, "Au2": -0.12}, "mean_basin_volumes_Å3": {"Pt": 17.1, "Ag": 14.9, "Au": 17.7}}, "ground_state": {"method": "r²SCAN", "program": "our DFT code", "energy_above_hull_meV_per_atom": 13, "magnetic_order": "none"}, "run_times": {"this_property": ["Our DFT code, r²SCAN single point with Bader charges (7 atoms, 750 k-points): 40 s on 4 vCPUs (AMD EPYC)."]}}